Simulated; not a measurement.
{"formula": "NaHoSe2", "space_group": "R-3m", "property": "relaxed structure and formation energy", "method": {"name": "r²SCAN+rVV10", "program": "our DFT code", "known_error": "On compounds with a large volume per atom in our tests, it missed measured formation enthalpies by 0.06 eV per atom and volumes by 1.7% on average. Its competing phases and elements may have used one too. Put on one zero, their energies agreed within 0.13 meV per atom in nine of ten, but about one magnetic run in fifty ended in another state."}, "notes": ["A learned potential took the relaxation's first steps, and DFT finished it. No distortion of lower symmetry was looked for, except any that an order of spins or orbitals brings, so the crystal may be unstable against one.", "The hull is built from a list of measured and predicted phases of these elements, in the same method. Most of those were relaxed by a learned potential and then loosely by DFT, which in a few left the potential's cell as it was.", "Our list of phases has no other structure of this formula, so none was compared.", "Ho is calculated as trivalent, with its 4f electrons held in the core, so their moment and levels are left out. Its PAW file is pslibrary's, regenerated with an added f projector that was set by agreement with VASP.", "The gap in r²SCAN+rVV10 is usually too narrow, but the 4f levels that are left out, above all Pr's and Tb's, can really lie inside a wide gap, and make the real one narrower still."], "structure": {"cell": {"a": 4.085, "c": 20.578}, "sites": [["Na", "3a", 0, 0, 0], ["Ho", "3b", 0, 0, 0.5], ["Se", "6c", 0, 0, 0.2439]], "relaxed_in": "r²SCAN+rVV10", "before_relaxation": {"source": "a calculated one from the Materials Project", "space_group": "R-3m", "cell": {"a": 4.099, "c": 20.778}, "sites": [["Na", "3a", 0, 0, 0], ["Ho", "3b", 0, 0, 0.5], ["Se", "6c", 0, 0, 0.2434]]}}, "values": {"formation_energy_eV_per_atom": -1.99, "energy_above_hull_meV_per_atom": 0, "band_gap_eV": 2.2, "gap_is_direct": false, "least_direct_gap_eV": 3.18, "density_g_per_cm3": 5.79, "volume_Å3_per_atom": 24.78, "magnetic_order_without_4f_moments": "none", "dimensions_of_bonding": 3, "is_polar": false, "nearest_neighbours_Å": {"Ho–Se": 2.84, "Na–Se": 2.99}, "neighbours": {"Na": "6 Se at 2.99 Å [NaSe₆ octahedron, angles 86 to 94°]", "Ho": "6 Se at 2.84 Å [HoSe₆ octahedron]", "Se": "3 Ho at 2.84 Å and 3 Na at 2.99 Å"}, "lowest_mixture_of_other_formulas": [{"formula": "Ho2Se3", "space_group": "Fddd", "share_of_atoms": 0.625, "formation_energy_eV_per_atom": -2.184, "structure_is_from": "the Materials Project"}, {"formula": "Na2Se", "space_group": "Fm-3m", "share_of_atoms": 0.375, "formation_energy_eV_per_atom": -1.253, "structure_is_from": "the Materials Project"}], "energy_above_that_mixture_meV_per_atom": -155}, "notes_on_the_results": {"notes": ["The formation energy is relative to bcc Na, hcp Ho (with weak ferromagnetic 5d moments in r²SCAN+rVV10; another order or stacking of that metal may lie slightly lower) and trigonal Se.", "The relaxed crystal is itself among the listed phases, one from the Materials Project, and the Materials Project or the COD lists a sample in its space group.", "Formation energies here have false steps from one lanthanide to the next. The energy above the hull mostly cancels these steps. These calculations overstate the lanthanides' contraction. In our r²SCAN tests against measured cells, insulators' volumes were typically 2% too large with Pr or Nd and 1 to 2% too small with Dy to Tm, against 0.5% too large with Y, La or Lu.", "No moments survive from a start with parallel spins.", "The band gap is indirect, from Γ to the zone-boundary point k = (0, 0.5, 1). The least direct gap lies at the zone-boundary point k = (0, 0.5, 1). Here k is in the reciprocal axes of the conventional cell."]}, "run_times": {"relaxation_and_ground_state": ["The learned potential PET-OMat, first guess at the structure, which DFT may not use (4 atoms): 7 s on 4 vCPUs (AMD EPYC).", "Our DFT code, r²SCAN+rVV10 single point, 2 runs (4 atoms): 7 s (400 k-points) and 8 s (108 k-points, spin-polarised) on 4 vCPUs (AMD EPYC).", "Our DFT code, r²SCAN+rVV10 relaxation (4 atoms, 108 k-points, 5 steps): 9 s on 4 vCPUs (AMD EPYC).", "Our DFT code, r²SCAN+rVV10 single point with band energies, 2 runs (4 atoms, 108 k-points): 5 s (bands at 9 k-points) and 6 s (bands at 68 k-points) on 4 vCPUs (AMD EPYC).", "Together these used 2.8 vCPU-minutes."]}}